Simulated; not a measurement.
{"formula": "C12H16N3O2", "space_group": "C2/c", "property": "effective masses", "method": {"name": "r²SCAN+rVV10 without spin–orbit coupling or phonons, as the bare bands' conductivity masses, averaged over each edge's carriers at 300 K", "program": "The DFT code and BoltzTraP2 26.3.1"}, "notes": ["A carrier's mass is the harmonic mean over directions.", "The distance to the next band is the least at one k-point, among the states within 0.1 eV of the edge.", "A density-of-states mass is that of one band with both spins which would hold as many carriers.", "The moments are held in their order, which a real crystal may have lost at 300 K. Another order, even of nearly the same energy, can halve or double a heavy mass.", "Coordinates of k are in the reciprocal axes of the conventional cell.", "The remaining notes are on the crystal's structure and ground state.", "r²SCAN+rVV10 can choose the wrong magnetic order, or give one to a crystal that really has none."], "caution": "Some of these results are doubtful; see the notes after them.", "structure": {"cell": {"a": 10.855, "b": 10.265, "c": 10.494, "beta": 106.37}, "sites": [["C", "4e", 0, 0.1274, 0.25], ["C", "4e", 0, 0.269, 0.25], ["C", "8f", 0.0601, 0.4743, 0.358], ["C", "8f", 0.0644, 0.3394, 0.3634], ["C", "8f", 0.0683, 0.0917, 0.8009], ["C", "8f", 0.0764, 0.16, 0.9316], ["C", "8f", 0.176, 0.1397, 0.7458], ["H", "8f", 0.0077, 0.1207, 0.9796], ["H", "8f", 0.0563, 0.2632, 0.912], ["H", "8f", 0.11, 0.4709, 0.9459], ["H", "8f", 0.1185, 0.2914, 0.4532], ["H", "8f", 0.1729, 0.1485, 0.9984], ["H", "8f", 0.1654, 0.244, 0.7253], ["H", "8f", 0.1781, 0.0893, 0.655], ["H", "8f", 0.2324, 0.3773, 0.1797], ["O", "8f", 0.1924, 0.0898, 0.415], ["N", "4e", 0, 0.5427, 0.25], ["N", "8f", 0.0915, 0.0514, 0.3293]], "relaxed_in": "r²SCAN+rVV10", "starting_structure": "a measured one from the Crystallography Open Database"}, "values": {"electron_mass_mₑ": 18, "electron_masses_by_direction_mₑ": {"at 8° from the normal to the bc plane": 14, "along b": 16, "at 8° from c": 36}, "electron_density_of_states_mass_mₑ": 6.5, "effective_density_of_conduction_states_at_300_K_per_cm3": 4.2e+20, "conduction_bottom_at": "zone-boundary point k = (1, 0, 0)", "distance_to_the_next_conduction_band_of_its_spin_eV": 0.0, "distance_to_the_conduction_bottom_of_the_other_spin_eV": 0.51, "hole_mass_mₑ": 32, "hole_masses_by_direction_mₑ": {"at 12° from a": 25, "along b": 31, "at 12° from the normal to the ab plane": 44}, "hole_density_of_states_mass_mₑ": 11, "effective_density_of_valence_states_at_300_K_per_cm3": 8.7e+20, "valence_top_at": "Γ", "distance_to_the_next_valence_band_of_its_spin_eV": 0.0, "distance_to_the_valence_top_of_the_other_spin_eV": 1.37}, "ground_state": {"method": "r²SCAN+rVV10", "program": "dft", "energy_above_hull_meV_per_atom": 279, "magnetic_order": "ferromagnetic", "kind_of_order_is_decided_in_this_method": false}, "notes_on_the_results": {"notes": ["The gap of these bands, 1.36 eV, is well under HSE06's, 2.56, so their edges may be other states than the real ones, or have other shapes.", "The remaining notes are on the crystal's structure and ground state.", "Its volume ends 6% smaller than in the measured structure from which it began. The calculation leaves out thermal and zero-point expansion.", "The magnetic order is undecided, since the lowest states are too close to rank with confidence.", "Where a spin is spread over several atoms, as here, the gap in r²SCAN+rVV10 was typically about half of HSE06's in our tests."], "on_the_method": {"known_error": "We have no test on magnets or on crystals of molecules or on bands as narrow as its electrons' and holes', whose masses depend strongly on the functional, and whose real carriers often hop as small polarons."}}, "run_times": {"this_property": ["r²SCAN+rVV10 single point with band energies, 4 runs (66 atoms, 75 k-points, spin-polarised): from 29 s (bands at 32 k-points) to 92 s (bands at 320 k-points) on 16 vCPUs, summing to 4.2 min.", "BoltzTraP2, band interpolation and Boltzmann transport (66 atoms, 4 bands, 142 irreducible k-points): 2 s on 4 vCPUs (Intel Xeon).", "Together these used 68 vCPU-minutes."]}}